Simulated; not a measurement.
{"formula": "NiRh4Ir2Pt2", "space_group": "C2/m", "property": "orbital make-up of the electronic states", "method": {"name": "r²SCAN, with Löwdin's projections of the states", "program": "our DFT code", "known_error": "In our tests on 61 crystals, our DFT code and VASP agreed within 0.05 eV on a centre and 1 point on a share nine times in ten, but another choice of orbitals often changes a share by 10 to 60% of itself, and typically moves a centre by 0.1 eV, or by 0.3 for an early metal's d and 0.7 for a metal's p."}, "notes": ["Our DFT code projects the states on free atoms' orbitals, made orthogonal by Löwdin's method, and our own script averages over energy, so counts and shares are approximate.", "A shell's centre is the mean energy of the middle 80% of its filled states, over all its element's atoms, and its marks are the means around their 10% and 90% points. Its count includes its share of the bonds, so a formally empty shell has one too.", "Energies are from the Fermi level, and states are counted down to −12 eV. A shell may have gaps between its marks, so its centre is a mean and needn't be a level. Weight in a distant band can pull a mark far out, and the centre too.", "Densities of states are of both spins, and are converged to about 5%, except beside narrow peaks and in dips. Those at the Fermi level are averaged over about 0.1 eV, so beside a steep edge they take in its tail.", "The rest of the states lies in shells that aren't named, such as most elements' outer s, or in no orbital, as between the atoms. Most metals' empty p shells aren't projected on, so their neighbours' counts and shares take in part of that weight.", "These states are calculated without spin–orbit coupling, which would split Ir 5d and Pt 5d.", "The remaining notes are on the crystal's structure and ground state.", "r²SCAN can give a metal moments that are too large, or that the real one lacks, and can choose the wrong order."], "structure": {"cell": {"a": 11.446, "b": 3.817, "c": 6.041, "beta": 108.55}, "sites": [["Ni", "2a", 0, 0, 0], ["Rh", "4i", 0.2177, 0, 0.3248], ["Rh", "4i", 0.4442, 0, 0.6784], ["Ir", "4i", 0.3335, 0, 0.0025], ["Pt", "4i", 0.1111, 0, 0.6687]], "relaxed_in": "r²SCAN", "starting_structure": "a calculated one from the Alexandria database"}, "values": {"filled_shells": {"Ni 3d": {"electrons_per_atom": 8.7, "centre_eV": -2.19, "lower_mark_eV": -4.3, "upper_mark_eV": -0.6}, "Rh 4d": {"electrons_per_atom": 8.2, "centre_eV": -3.04, "lower_mark_eV": -5.8, "upper_mark_eV": -0.7}, "Ir 5d": {"electrons_per_atom": 7.8, "centre_eV": -3.81, "lower_mark_eV": -6.4, "upper_mark_eV": -0.9}, "Pt 5d": {"electrons_per_atom": 8.8, "centre_eV": -4.08, "lower_mark_eV": -6.4, "upper_mark_eV": -1.1}}, "states_at_the_fermi_level_per_eV_per_atom": 1.14, "mean_states_per_eV_per_atom_in_ranges_from_the_fermi_level": {"−1.5 to 0 eV": 1.23, "−0.3 to 0 eV": 1.06, "0 to 0.3 eV": 1.38, "0 to 1.5 eV": 0.92}, "shares_at_the_fermi_level_percent": {"Rh 4d": 45, "Ir 5d": 25, "Pt 5d": 13, "Ni 3d": 12, "the rest": 5}, "states_at_the_fermi_level_per_eV_per_atom_of_its_element": {"Ni 3d": 1.22, "Rh 4d": 1.16, "Ir 5d": 1.27, "Pt 5d": 0.69}}, "ground_state": {"method": "r²SCAN", "program": "our DFT code", "energy_above_hull_meV_per_atom": 57, "magnetic_order": "antiferromagnetic"}, "notes_on_the_results": {"notes": ["Within 1.5 eV of the Fermi level the density of states, per eV and atom and averaged over about 0.1 eV, is highest (1.64) at +0.35 eV. Within 1.5 eV of the Fermi level it is lowest (0.24) at +1.40 eV."]}, "run_times": {"this_property": ["Our DFT code, r²SCAN single point with density of states (18 atoms, 10×10×10 k-mesh, 18×18×18 k-mesh for the density of states, spin-polarised): 7.7 min on 16 vCPUs (AMD EPYC)."]}}